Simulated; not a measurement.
{"formula": "ZnSiAsP", "space_group": "Cc", "property": "self-trapping of a carrier as a small polaron", "of": {"carrier": "hole"}, "method": {"name": "r²SCAN supercell at one k-point, searched from several distortions in PBEsol, with the carrier's self-interaction avoided by taking its energy from an orbital of the distorted, neutral cell and its forces from a run with a twentieth of it", "program": "VASP 6.6.1, with our DFT code for the permittivities", "known_error": "In 34 cases in oxides and halides, of which only three were free holes, it agreed with measurement on whether a carrier traps itself."}, "notes": ["The remaining notes are on the crystal's structure and ground state.", "The gap in r²SCAN is typically 20 to 30% too narrow, by our tests."], "structure": {"cell": {"a": 7.771, "b": 7.766, "c": 6.576, "beta": 125.75}, "sites": [["Zn", "4a", 0, 0.1338, 0], ["Si", "4a", 0.0137, 0.3803, 0.4998], ["As", "4a", 0.1403, 0.1307, 0.7499], ["P", "4a", 0.1256, 0.3842, 0.2502]], "relaxed_in": "r²SCAN", "starting_structure": "a calculated one from the Open Quantum Materials Database"}, "values": {"trapping_energy_eV": 0.0}, "ground_state": {"method": "r²SCAN", "program": "our DFT code", "energy_above_hull_meV_per_atom": 4, "magnetic_order": "none"}, "notes_on_the_results": {"notes": ["The supercell has 48 atoms, and its images lie 10.2 Å apart. In that cell, at one mean-value k-point, away from Γ, VASP relaxed three starting distortions with PBEsol, in which none bound the hole, and then the likeliest of them with r²SCAN. In r²SCAN, at that k-point, the undistorted cell's highest filled orbital is 47% on As, 29% on P, 18% on Zn and 6% on Si, counting only what lies within spheres about the atoms.", "No self-trapped hole was found. From the likeliest starting structure it spread too far to count as localised in both functionals, even when the forces that it exerts on the atoms were artificially increased. So the trapping energy is given as 0. A large polaron, wider than the cell, isn't ruled out.", "A starting distortion around a single atom was calculated for As, P and Zn, and for no other element. The valence-band top is mixed with Zn's 3d levels, which r²SCAN puts too high. That favours a free hole, so a hole that would trap itself may have been missed."]}, "run_times": {"this_property": ["Our DFT code, r²SCAN single point (8 atoms, 60 k-points): 10 s on 4 vCPUs (AMD EPYC).", "Our DFT code, r²SCAN DFPT Γ-point phonons, permittivity and Born charges with their ground state (8 atoms, 128 k-points, 432-point k-mesh for the density and further k-points of its own for the field's response): 75 s on 16 vCPUs (AMD EPYC)."]}}